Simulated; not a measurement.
{"formula": "HfZr4Co5", "space_group": "P4/mmm", "property": "relaxed structure and formation energy", "method": {"name": "r²SCAN", "program": "dft", "known_error": "On magnetic metals in our tests, it missed measured formation enthalpies by 0.08 eV per atom and volumes by 2% on average. Its competing phases and elements may have used any of our builds. Put on one zero, their energies agreed within 0.13 meV per atom in nine of ten, but about one magnetic run in fifty ended in another state."}, "notes": ["A learned potential took the relaxation's first steps, and DFT finished it. No distortion of lower symmetry was looked for, except any that an order of spins or orbitals brings, so the crystal may be unstable against one.", "The values with spin–orbit coupling rest on a further run, with no atom moved and the spins started along c. All the others leave it out.", "The hull is built from a list of measured and predicted phases of these elements, in the same method. Most of those were relaxed by a learned potential and then loosely by DFT, which in a few left the potential's cell as it was.", "In our tests the cohesive energies of 22 transition metals missed by 0.4 eV per atom on average, and a compound carries its elements' errors in proportion.", "The states at the Fermi level are averaged over about 0.1 eV.", "A label such as Zr1 counts that element's sites, in the structure's order.", "The formation energy is relative to hcp Hf, ω-Zr (lower in r²SCAN than its usual form) and ferromagnetic fcc Co (lower in r²SCAN than its usual form).", "Our list of phases has no other structure of this formula, so none was compared.", "r²SCAN puts the magnetic metals Cr, Fe and Co too low in energy beside many of their compounds, so one that has been made can seem unstable, most of all where that element is among its competing phases. In our tests, the formation energies of CoSb, Co₂P, Zr₂Co, HfCo₂, FeGe, FeSi and Cr₃Si lay about 0.1 to 0.2 eV per atom above measured ones, but those of Pt's alloys with Cr or Fe (CrPt₃, FePt, FePt₃ and Fe₃Pt) lay about as far below.", "r²SCAN can give a metal moments that are too large, or that the real one lacks, and can choose the wrong order."], "values": {"formation_energy_eV_per_atom": -0.336, "energy_above_hull_meV_per_atom": 1, "cohesive_energy_eV_per_atom": 5.61, "band_gap_eV": 0.0, "states_at_fermi_level_per_eV_per_atom": 0.5, "unenhanced_sommerfeld_coefficient_mJ_per_K2_per_mol_of_atoms": 1.19, "density_g_per_cm3": 8.49, "volume_Å3_per_atom": 16.39, "magnetic_order": "ferromagnetic", "kind_of_order_is_decided_in_this_method": true, "net_moment_μB_per_formula_unit": 4.91, "formation_energy_with_spin_orbit_eV_per_atom": -0.339, "band_gap_with_spin_orbit_eV": 0.0, "states_at_fermi_level_with_spin_orbit_per_eV_per_atom": 0.5, "dimensions_of_bonding": 3, "is_polar": false, "nearest_neighbours_Å": {"Hf–Co": 2.75, "Zr–Co": 2.77}, "neighbours": {"Hf": "8 Co at 2.75 Å, 2 Zr at 3.18 Å and 4 Hf at 3.20 Å", "Zr1": "8 Co (4 at 2.77 and 4 at 2.79 Å), 1 Hf at 3.18 Å and 5 Zr (4 at 3.20 and 1 at 3.21 Å)", "Zr2": "8 Co (4 at 2.77 and 4 at 2.78 Å) and 6 Zr (4 at 3.20 and 2 at 3.21 Å)", "Co1": "8 Zr at 2.77 Å and 6 Co (4 at 3.20 and 2 at 3.22 Å)", "Co2": "4 Hf at 2.75 Å, 4 Zr at 2.79 Å and 6 Co (1 at 3.11, 4 at 3.20 and 1 at 3.22 Å)", "Co3": "8 Zr (4 at 2.77 and 4 at 2.78 Å) and 6 Co (4 at 3.20 and 2 at 3.22 Å)"}, "lowest_mixture_of_other_formulas": [{"formula": "ZrCo", "space_group": "Pm-3m", "share_of_atoms": 0.8, "formation_energy_eV_per_atom": -0.318, "structure_is_from": "the Materials Project"}, {"formula": "HfCo", "space_group": "Pm-3m", "share_of_atoms": 0.2, "formation_energy_eV_per_atom": -0.412, "structure_is_from": "the Materials Project"}], "energy_above_that_mixture_meV_per_atom": 1}, "structure": {"cell": {"a": 3.201, "c": 15.995}, "sites": [["Hf", "1a", 0, 0, 0], ["Zr", "2g", 0, 0, 0.1989], ["Zr", "2g", 0, 0, 0.3997], ["Co", "1d", 0.5, 0.5, 0.5], ["Co", "2h", 0.5, 0.5, 0.0973], ["Co", "2h", 0.5, 0.5, 0.2989]], "relaxed_in": "r²SCAN", "before_relaxation": {"source": "a calculated one from the Alexandria database", "space_group": "P4/mmm", "cell": {"a": 3.198, "c": 15.869}, "sites": [["Hf", "1a", 0, 0, 0], ["Zr", "2g", 0, 0, 0.1987], ["Zr", "2g", 0, 0, 0.3996], ["Co", "1d", 0.5, 0.5, 0.5], ["Co", "2h", 0.5, 0.5, 0.0964], ["Co", "2h", 0.5, 0.5, 0.2986]]}}, "run_times": {"relaxation_and_ground_state": ["The learned potential PET-OMat, first guess at the structure, which DFT may not use (10 atoms): 11 s on 4 vCPUs (AMD EPYC).", "r²SCAN single point, 8 runs (10 atoms): from 11 s (50 k-points, spin-polarised) to 38 s (512 k-points, spin-polarised) on 4 vCPUs (AMD EPYC), summing to 2.9 min.", "r²SCAN single point, 24 runs (spin-polarised): from 12 s (20 atoms, 128 k-points, light settings) to 1.7 min (40 atoms, 128 k-points) on 16 vCPUs (AMD EPYC), summing to 9.3 min.", "r²SCAN relaxation, 5 runs (spin-polarised): from 15 s (10 atoms, 288 k-points, 5 steps) to 1.9 min (40 atoms, 72 k-points, 6 steps) on 16 vCPUs (AMD EPYC), summing to 3.5 min.", "r²SCAN single point with band energies (10 atoms, 512 k-points, bands at 145 k-points, spin-polarised): 20 s on 16 vCPUs (AMD EPYC).", "r²SCAN single point with density of states (10 atoms, 162 k-points, 1,296-point k-mesh for the density of states, spin-polarised): 15 s on 16 vCPUs (AMD EPYC).", "r²SCAN+SOC single point with density of states (10 atoms, 162 k-points, 1,296-point k-mesh for the density of states): 43 s on 16 vCPUs (AMD EPYC).", "Together these used 4.0 vCPU-hours."]}}